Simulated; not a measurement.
{"formula": "HgMnIO6", "space_group": "C2", "property": "plasma frequency and Fermi velocity", "method": {"name": "r²SCAN", "program": "The DFT code and BoltzTraP2 26.3.1", "known_error": "In our tests on 28 metals, its plasma frequencies missed the measured ones by 13% in the median and were mostly too high, most of all in the magnets Fe and FeSn, at 1.7 and 2.6 times the measured."}, "notes": ["BoltzTraP2 interpolated the bands from 1388 irreducible k-points. The sums over the Fermi surface are at 300 K, without spin–orbit coupling. The plasma frequency is Drude's, unscreened. All electrons are taken to have one mean free path λ, which isn't calculated. Correlations that make electrons heavier are left out.", "These are the figures of the magnetic order that is given, and can change much with that order.", "The remaining notes are on the crystal's structure and ground state.", "Without a U, r²SCAN can turn an insulating oxide or halide with moments into a metal.", "r²SCAN can give a metal moments that are too large, or that the real one lacks, and can choose the wrong order."], "caution": "Some of these results are doubtful; see the notes after them.", "structure": {"cell": {"a": 5.316, "b": 8.752, "c": 4.923, "beta": 89.39}, "sites": [["Hg", "2a", 0, 0, 0], ["Mn", "2b", 0, 0.3296, 0.5], ["I", "2b", 0, 0.6656, 0.5], ["O", "4c", 0.1212, 0.4983, 0.2862], ["O", "4c", 0.1607, 0.8048, 0.2725], ["O", "4c", 0.1934, 0.1771, 0.2985]], "relaxed_in": "r²SCAN", "starting_structure": "a calculated one from the Alexandria database"}, "values": {"plasma_frequency_eV": 0.87, "rms_fermi_velocity_1e5_m_per_s": 1.91, "resistivity_times_mean_free_path_1e-16_ohm_m2": 219, "lowest_plasma_frequency_eV": 0.82, "highest_plasma_frequency_eV": 0.92, "resistivity_times_mean_free_path_along_best_axis_1e-16_ohm_m2": 153, "resistivity_times_mean_free_path_along_worst_axis_1e-16_ohm_m2": 297}, "ground_state": {"method": "r²SCAN", "program": "dft", "energy_above_hull_meV_per_atom": 87, "magnetic_order": "antiferromagnetic", "kind_of_order_is_decided_in_this_method": false}, "notes_on_the_results": {"notes": ["The plasma frequency is 0.92 eV at 6° from [101], 0.85 along b and 0.82 along [10−1], with a root mean square of 0.87. On their own k-mesh, these sums have 0.10 states per eV and atom at the Fermi level.", "The resistivity times λ is 153 × 10⁻¹⁶ Ω m² along [101], 265 at 5° from [10−1] and 297 along b, with a harmonic mean of 219.", "In this method it has few carriers, whose number rests on a slight overlap of the bands, so these figures are only rough.", "The remaining notes are on the crystal's structure and ground state.", "The magnetic order is undecided, since the lowest states are too close to rank with confidence."]}, "run_times": {"this_property": ["r²SCAN single point with band energies, 6 runs (18 atoms, 576 k-points, spin-polarised): from 1.7 min (bands at 320 k-points) to 7.0 min (bands at 694 k-points) on 16 vCPUs, summing to 18 min.", "BoltzTraP2, band interpolation and Boltzmann transport, 3 runs (18 atoms, 4 bands): from 4 s (181 irreducible k-points) to 9 s (1,388 irreducible k-points) on 4 vCPUs (AMD EPYC), summing to 17 s.", "Together these used 4.8 vCPU-hours."]}}